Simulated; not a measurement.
{"formula": "Zr2CuGa3", "space_group": "Cm", "property": "Bader charges", "method": {"name": "r²SCAN, with Bader's analysis of the density", "program": "our DFT code", "known_error": "In our tests on over 100 crystals, our DFT code's and VASP's mean charges of an element differed by 0.01 e in the median, and by about 0.3 e at most, in perchlorates, where our DFT code's match a calculation with all the electrons."}, "notes": ["Sites are numbered by element in the order of the structure's list, and are given only where an element's atoms differ by 0.05 e or more.", "A Bader charge is not an oxidation state: in a salt it's usually smaller, and in an alloy it also counts how the atoms share the space.", "Our own script averages the atoms' charges, and gives any maximum of the density on a bond between two like atoms of a non-metal or metalloid to those atoms.", "Electrons between the atoms, as in an electride, count as an atom's unless the density has a maximum there."], "structure": {"cell": {"a": 9.916, "b": 4.118, "c": 6.592, "beta": 131.47}, "sites": [["Zr", "2a", 0, 0, 0], ["Zr", "2a", 0.0876, 0, 0.5922], ["Cu", "2a", 0.3758, 0, 0.1896], ["Ga", "2a", 0.3819, 0, 0.5937], ["Ga", "2a", 0.6913, 0, 0.4129], ["Ga", "2a", 0.7156, 0, 0.0073]], "relaxed_in": "r²SCAN", "starting_structure": "a calculated one from the Materials Project"}, "values": {"mean_charges_e": {"Zr": 1.38, "Cu": -0.69, "Ga": -0.69}, "charges_of_unlike_sites_e": {"Ga1": -0.75, "Ga2": -0.67, "Ga3": -0.66}, "mean_basin_volumes_Å3": {"Zr": 15.5, "Cu": 15.6, "Ga": 18.1}}, "ground_state": {"method": "r²SCAN", "program": "our DFT code", "energy_above_hull_meV_per_atom": 0, "magnetic_order": "none"}, "run_times": {"this_property": ["Our DFT code, r²SCAN single point with Bader charges (6 atoms, 1,008 k-points): 64 s on 4 vCPUs (AMD EPYC)."]}}